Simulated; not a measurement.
{"formula": "LiScVCl6", "space_group": "P-31c", "property": "band gap", "method": {"name": "HSE06, without phonons or spin–orbit coupling", "program": "dft", "known_error": "In our tests on 44 magnetic insulators of 3d metals, HSE06 missed the measured gap, mostly an edge of absorption, by 0.7 eV on average, and was usually too wide."}, "notes": ["The least direct gap is taken within one spin.", "HSE06's band edges were sought on its k-mesh, at points where the ground state's bands lie at or near their edges, and where its own levels pointed to a narrower gap. So a place that symmetry doesn't fix is usually taken from those bands, and is only rough.", "Excitations within a partly filled d shell can absorb light far below this gap.", "Coordinates of k are in the reciprocal axes of the conventional cell.", "The remaining notes are on the crystal's structure and ground state.", "r²SCAN+U can choose the wrong magnetic order, or give one to a crystal that really has none."], "caution": "The crystal's structure or ground state is in some doubt; see the notes after the results.", "structure": {"cell": {"a": 6.276, "c": 11.693}, "sites": [["Li", "2b", 0, 0, 0], ["Sc", "2c", "1/3", "2/3", 0.25], ["V", "2d", "2/3", "1/3", 0.25], ["Cl", "12i", -0.0004, 0.3447, 0.6292]], "relaxed_in": "r²SCAN+U (U = 1 eV on V)", "starting_structure": "a calculated one from the Alexandria database"}, "values": {"band_gap_eV": 3.24, "gap_type": "between opposite spins", "valence_top_at": "L", "conduction_bottom_at": "L", "least_direct_gap_eV": 3.4, "least_direct_gap_at": "near k = (0.45, 0.05, 0.42)", "sizes_of_the_largest_moments_within_atomic_spheres_μB": {"V": 2.49}}, "ground_state": {"method": "r²SCAN+U", "program": "dft", "energy_above_hull_meV_per_atom": 13, "band_gap_eV": 2.2, "magnetic_order": "ferromagnetic", "kind_of_order_is_decided_in_this_method": false}, "notes_on_the_results": {"notes": ["The valence top is in the majority spin, and the conduction bottom in the other.", "The remaining notes are on the crystal's structure and ground state.", "The magnetic order is undecided, since the lowest states are too close to rank with confidence."]}, "run_times": {"this_property": ["HSE06 single point with band energies (18 atoms, 32 k-points, bands at 2 k-points, spin-polarised): 80 s on 16 vCPUs (Intel Xeon)."]}}